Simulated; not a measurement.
{"formula": "Ta3Sb(PO4)6", "space_group": "R3", "property": "Bader charges", "method": {"name": "r²SCAN, with Bader's analysis of the density", "program": "our DFT code", "known_error": "In our tests on over 100 crystals, our DFT code's and VASP's mean charges of an element differed by 0.01 e in the median, and by about 0.3 e at most, in perchlorates, where our DFT code's match a calculation with all the electrons."}, "notes": ["Sites are numbered by element in the order of the structure's list, and are given only where an element's atoms differ by 0.05 e or more.", "A Bader charge is not an oxidation state: in a salt it's usually smaller, and in an alloy it also counts how the atoms share the space.", "Our own script averages the atoms' charges, and gives any maximum of the density on a bond between two like atoms of a non-metal or metalloid to those atoms.", "The values leave out spin–orbit coupling.", "The remaining notes are on the crystal's structure and ground state.", "The gap in r²SCAN is typically 20 to 30% too narrow, by our tests."], "values": {"mean_charges_e": {"Ta": 3.17, "Sb": 2.27, "P": 3.91, "O": -1.47}, "charges_of_unlike_sites_e": {"O1": -1.47, "O2": -1.46, "O3": -1.46, "O4": -1.52, "O5": -1.45, "O6": -1.43, "O7": -1.52, "O8": -1.44}, "mean_basin_volumes_Å3": {"Ta": 9.0, "Sb": 15.7, "P": 2.8, "O": 16.6}}, "structure": {"cell": {"a": 8.726, "c": 22.379}, "sites": [["Ta", "3a", 0, 0, 0], ["Ta", "3a", 0, 0, 0.2175], ["Ta", "3a", 0, 0, 0.4986], ["Sb", "3a", 0, 0, 0.7191], ["P", "9b", 0.0006, 0.7153, 0.6074], ["P", "9b", 0.0235, 0.2802, 0.1077], ["O", "9b", 0.0204, 0.8249, 0.5507], ["O", "9b", 0.0458, 0.1951, 0.1646], ["O", "9b", 0.0753, 0.2074, 0.0529], ["O", "9b", 0.075, 0.494, 0.4365], ["O", "9b", 0.1501, 0.6848, 0.9294], ["O", "9b", 0.164, 0.4785, 0.1138], ["O", "9b", 0.1738, 0.7316, 0.3259], ["O", "9b", 0.1825, 0.729, 0.619]], "relaxed_in": "r²SCAN", "starting_structure": "a calculated one from the Materials Project"}, "ground_state": {"method": "r²SCAN", "program": "our DFT code", "energy_above_hull_meV_per_atom": 0, "magnetic_order": "none"}, "notes_on_the_results": {"notes": ["The basins leave out 7% of the cell, where the density is under 0.001 electrons per bohr³."]}, "run_times": {"this_property": ["Our DFT code, r²SCAN single point with Bader charges (34 atoms, 98 k-points): 26 s on 16 vCPUs (AMD EPYC)."]}}